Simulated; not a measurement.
{"formula": "CaSnO3", "space_group": "Pnma", "property": "band gap's change with temperature", "method": {"name": "the non-adiabatic theory of Allen, Heine and Cardona, with r²SCAN's electrons and harmonic phonons from displaced atoms in a supercell, and a learned potential's thermal expansion", "program": "VASP 6.6.1, with our DFT code for the Born charges, the electronic permittivity and the expansion's effect on the gap; UPET 0.3.1 for the learned potentials; phonopy 4.13.0 to test the phonons; and our own scripts for the force constants, the longest polar waves, Fröhlich's estimate and the expansion", "known_error": "In our tests on tetrahedral group IV, III–V and II–VI semiconductors, 12 slopes near 300 K were typically 12% off measurement, mostly too gentle, and 15 zero-point shifts 40% off (most against the values in Miglio et al., arXiv:2011.12765), mostly too large in size, but other crystals may err far more: in LiH the method missed nearly all of the gap's measured fall from 0 to 300 K."}, "notes": ["Each shift, and each change of the cell, is from the static crystal, whose atoms are at rest. A band edge's shift is positive upward in energy. The edges' wave vectors are the ground state's, and a real or warm crystal may order its valleys otherwise. Excitons, spin–orbit coupling and the phonons' anharmonicity are left out.", "The thermal expansion is by the quasi-harmonic approximation to first order, in the learned potential PET-OMAD, on a structure that the potential relaxed and DFT didn't. Its strains are put on the cell that is given, and DFT gives their effect on the gap.", "Such potentials' expansions are typically 10 to 20% off measurement, and sometimes far more, and they often err on which axis expands more.", "The phonons were calculated in one supercell, of 80 atoms and with one wave vector for its electrons, and interpolated to a mesh of 16×10×16, with a correction for longer polar waves.", "A broadening of the levels by 20 meV leaves the polar phonons' part of the slope unsure by about 20%, and usually too steep.", "Fröhlich's binding, αħω, is what the field of the polar phonons alone would give a carrier at its band edge, and is only for comparison. Its mass is the square of the mean of √m over directions and over the edge's bands, a polar phonon's energy from the edge.", "A band edge's k is in the reciprocal vectors of the cell that is given.", "The gap at 300 K is the ground state's gap without spin–orbit coupling plus the shift, so it has that gap's error.", "The remaining notes are on the crystal's structure and ground state.", "The gap in r²SCAN is typically 20 to 30% too narrow, by our tests."], "caution": "Some of these results are doubtful; see the notes after them.", "structure": {"cell": {"a": 5.684, "b": 7.894, "c": 5.513}, "sites": [["Ca", "4c", 0.0533, 0.25, 0.4859], ["Sn", "4a", 0, 0, 0], ["O", "4c", 0.4615, 0.25, 0.6034], ["O", "8d", 0.2012, 0.5542, 0.6978]], "relaxed_in": "r²SCAN", "starting_structure": "a measured one from the Crystallography Open Database"}, "values": {"slope_at_300_K_meV_per_K": -1.02, "zero_point_shift_meV": -558, "shift_at_300_K_meV": -725, "change_from_0_to_300_K_meV": -167, "band_gap_at_300_K_in_r²SCAN_eV": 2.52, "by_vibrations_at_a_fixed_lattice": {"slope_at_300_K_meV_per_K": -0.73, "zero_point_shift_meV": -472, "shift_at_300_K_meV": -590}, "by_thermal_expansion": {"slope_at_300_K_meV_per_K": -0.29, "zero_point_shift_meV": -85, "shift_at_300_K_meV": -136}, "valence_edge_at_a_fixed_lattice": {"at": "the zone-boundary point k = (0.5, 0, 0.5)", "slope_at_300_K_meV_per_K": 0.46, "zero_point_shift_meV": 316, "shift_at_300_K_meV": 389}, "conduction_edge_at_a_fixed_lattice": {"at": "Γ", "slope_at_300_K_meV_per_K": -0.27, "zero_point_shift_meV": -157, "shift_at_300_K_meV": -200}, "frohlich_coupling": {"hole": 5.7, "electron": 1.9}, "frohlich_binding_meV": {"hole": 357, "electron": 117}, "frohlich_mass_m_e": {"hole": 3.8, "electron": 0.42}, "mean_electronic_permittivity": 3.9, "mean_static_permittivity": 16.5, "mean_polar_phonon_meV": 62, "mean_phonon_meV": 42, "rms_displacement_along_one_axis_pm": {"O": {"0 K": 5.7, "300 K": 8.1}, "Ca": {"0 K": 4.8, "300 K": 8.0}, "Sn": {"0 K": 2.9, "300 K": 5.3}}, "volume_change_in_a_learned_potential_percent": {"0 K": 0.87, "300 K": 1.4}, "axes_change_at_300_K_in_a_learned_potential_percent": {"a": 0.33, "b": 0.52, "c": 0.55}}, "measured": ["Measured: band gap 4.4 eV (orthorhombic perovskite).", "Measured: band gap 4.4 eV (powder, diffuse reflectance).", "Measured: optical gap 4.44 eV (perovskite).", "Measured: static permittivity 14 (perovskite, ceramic, 293 K, at 1 MHz).", "Measured: static permittivity 14 (ceramic)."], "ground_state": {"method": "r²SCAN", "program": "our DFT code", "energy_above_hull_meV_per_atom": 0, "band_gap_eV": 3.25, "band_gap_with_spin_orbit_eV": 3.25, "magnetic_order": "none"}, "notes_on_the_results": {"notes": ["Relaxed again for the vibrations, in the same cell, the atoms move by up to 0.01 Å.", "A second learned potential, PET-MAD, gives its own expansion, likewise of a structure that it relaxed, which moves the gap by −76 meV at 0 K and −113 meV at 300 K, with a slope of −0.227 meV/K.", "Halving that mesh moves the shifts at 0 and 300 K by 14 and 10 meV, and the slope by 0.02 meV/K.", "A hole couples so strongly that it may well trap itself, which this theory leaves out.", "In VASP's runs for the vibrations, the gap between the wave vectors of the ground state's edges is 3.27 eV before any shift."]}, "run_times": {"this_property": ["Our DFT code, r²SCAN single point, 8 runs (20 atoms): from 9 s (36 k-points) to 24 s (150 k-points) on 4 vCPUs (Intel Xeon), summing to 2.6 min.", "Our DFT code, r²SCAN DFPT permittivity and Born charges with their ground state (20 atoms, 36 k-points, 144-point k-mesh for the field's response in a reduced basis): 3.0 min on 16 vCPUs (AMD EPYC).", "The learned potential PET-OMAD, relaxation, and quasi-harmonic phonons in supercells (20-atom unit cell): 4.2 min on 4 vCPUs (AMD EPYC).", "Our DFT code, r²SCAN single point with band energies, 7 runs (20 atoms, 36 k-points, bands at 48 k-points): 7 to 8 s each on 16 vCPUs, summing to 52 s.", "Our DFT code, r²SCAN single point with band energies, 3 runs (20 atoms, 36 k-points): from 11 s (bands at 18 k-points) to 13 s (bands at 14 k-points) on 4 vCPUs (AMD EPYC), summing to 35 s.", "The learned potential PET-MAD, relaxation, and quasi-harmonic phonons in supercells (20-atom unit cell): 7.5 min on 4 vCPUs (AMD EPYC)."]}}